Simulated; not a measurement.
{"formula": "ZrS", "space_group": "P6_3/mmc", "property": "relaxed structure and formation energy", "method": {"name": "r²SCAN", "program": "dft", "known_error": "On compounds other than oxides and halides in our tests, it missed measured formation enthalpies by 0.06 eV per atom and volumes by 1.6% on average. Its competing phases and elements may have used any of our builds. Put on one zero, their energies agreed within 0.13 meV per atom in nine of ten, but about one magnetic run in fifty ended in another state."}, "notes": ["The hull is built from a list of measured and predicted phases of these elements, in the same method. Most of those were relaxed by a learned potential and then loosely by DFT, which in a few left the potential's cell as it was.", "In our tests the cohesive energies of 22 transition metals missed by 0.4 eV per atom on average, and a compound carries its elements' errors in proportion.", "The states at the Fermi level are averaged over about 0.1 eV.", "The formation energy is relative to ω-Zr (lower in r²SCAN than its usual form) and orthorhombic S₈."], "values": {"formation_energy_eV_per_atom": -1.755, "energy_above_hull_meV_per_atom": 104, "cohesive_energy_eV_per_atom": 6.08, "band_gap_eV": 0.0, "states_at_fermi_level_per_eV_per_atom": 0.42, "unenhanced_sommerfeld_coefficient_mJ_per_K2_per_mol_of_atoms": 0.99, "density_g_per_cm3": 5.78, "volume_Å3_per_atom": 17.72, "magnetic_order": "none", "dimensions_of_bonding": 3, "is_polar": false, "nearest_neighbours_Å": {"Zr–S": 2.64}, "neighbours": {"Zr": "6 S at 2.64 Å and 8 Zr (6 at 3.40 and 2 at 3.53 Å) [ZrS₆ octahedron, angles 80 to 100°]", "S": "6 Zr at 2.64 Å"}, "lowest_mixture_of_other_formulas": [{"formula": "Zr5S6", "space_group": "P-3m1", "share_of_atoms": 0.786, "formation_energy_eV_per_atom": -1.776, "structure_is_by_analogy": true}, {"formula": "Zr2S", "space_group": "Pnnm", "share_of_atoms": 0.214, "formation_energy_eV_per_atom": -1.25, "structure_is_from": "the Materials Project"}], "energy_above_that_mixture_meV_per_atom": -92}, "measured": ["Measured on ZrS (NaCl type, Fm-3m): band gap 0 eV (a metal, no gap).", "Measured on ZrS (P4/nmm): volume 19.88 Å³/atom (diffraction)."], "structure": {"cell": {"a": 3.403, "c": 7.069}, "sites": [["Zr", "2a", 0, 0, 0], ["S", "2c", "1/3", "2/3", 0.25]], "relaxed_in": "r²SCAN", "before_relaxation": {"source": "a guess, made by putting other elements into a known structure and scaling its cell", "space_group": "Pnma", "cell": {"a": 6.58, "b": 3.357, "c": 6.18}, "sites": [["Zr", "4c", 0.0083, 0.25, 0.1912], ["S", "4c", 0.2091, 0.25, 0.5738]]}}, "notes_on_the_results": {"notes": ["DFT reaches this structure both by itself and after a learned potential has taken the relaxation's first steps. No distortion of lower symmetry was looked for, except any that an order of spins or orbitals brings, so the crystal may be unstable against one.", "The crystal's relaxation began in space group Pnma with 8 atoms in the primitive cell, and ended within 0.03 Å of the higher symmetry of space group P6_3/mmc.", "Through its 6 S, Zr shares faces with 2 Zr, edges with 6 Zr, and corners with 12 Zr (Zr–S–Zr 136°).", "The crystal lies 104 meV per atom above another structure of this formula, one built by analogy with a form of HfS, in space group P-6m2. That structure has a formation energy of −1.859 eV per atom and 17.9 Å³ per atom, and is listed with 2 atoms in its primitive cell. On its own mesh of k-points, that structure's gap is zero in r²SCAN.", "The relaxed crystal is itself among the listed phases, one built by analogy with a form of ZrTe.", "No lower state came from starting with parallel spins."]}, "run_times": {"relaxation_and_ground_state": ["The learned potential PET-MAD, first guess at the structure, which DFT may not use (8 atoms): 12 s on 4 vCPUs (AMD EPYC).", "r²SCAN single point, 9 runs: from 4 s (4 atoms, 500 k-points, light settings) to 12 s (8 atoms, 240 k-points, spin-polarised, light settings) on 4 vCPUs (AMD EPYC), summing to 62 s.", "r²SCAN relaxation, 4 runs: from 6 s (8 atoms, 270 k-points, 4 steps) to 12 s (8 atoms, 600 k-points, 5 steps) on 16 vCPUs (AMD EPYC), summing to 40 s.", "r²SCAN relaxation, 3 runs: from 8 s (8 atoms, 108 k-points, 2 steps) to 14 s (8 atoms, 108 k-points, 9 steps) on 4 vCPUs (AMD EPYC), summing to 31 s.", "r²SCAN single point with band energies (4 atoms, 864 k-points, bands at 260 k-points): 8 s on 4 vCPUs (AMD EPYC).", "Together these used 18 vCPU-minutes."]}}